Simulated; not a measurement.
{"material": "amorphous In₇₅Zn₁₉Sn₆ oxide", "nominal_atomic_percent": {"In": 30.8, "O": 58.93, "Sn": 2.46, "Zn": 7.8}, "how_its_cells_were_made": "The learned potential PET-MAD-S 1.6 cooled 6 melts of about 97 atoms (starting temperature 3200 to 3600 K) at 75 to 650 K/ps, with its pressure corrected to DFT's, to 45% of their starting temperature, and then to 300 K in a few ps. VASP, in r²SCAN+rVV10 without spin, then relaxed each glass's atoms and volume at 0 K. Springs kept the hot anions from pairing. So fast a quench leaves more disorder than a real glass has, and the composition may really crystallise or unmix.", "cell": "Number 2 of 6. One cell's values scatter about the glass's.", "atoms_in_the_cell": {"In": 30, "O": 58, "Sn": 3, "Zn": 7}, "structure": {"method": "A learned potential's quench, last relaxed in r²SCAN+rVV10 by our DFT code.", "cubic_cell_side_angstrom": 10.835, "positions_angstrom": {"In": [[5.53, 9.16, 9.29], [7.05, 0.0, 4.27], [9.02, 4.4, 6.88], [3.57, 1.96, 2.66], [0.52, 5.38, 9.32], [7.6, 1.89, 1.73], [4.46, 1.01, 10.1], [7.99, 7.05, 4.15], [2.27, 10.76, 5.17], [3.53, 3.75, 9.21], [6.8, 3.84, 9.44], [9.71, 10.15, 8.64], [0.05, 5.34, 4.25], [2.18, 7.8, 3.8], [1.79, 0.31, 8.9], [1.34, 3.42, 0.98], [8.45, 9.97, 1.22], [1.35, 10.55, 1.61], [3.12, 6.62, 0.76], [0.75, 2.49, 6.97], [5.41, 4.1, 1.46], [2.62, 8.18, 7.89], [6.61, 3.56, 4.42], [4.07, 2.55, 6.24], [10.08, 9.82, 4.19], [4.91, 8.55, 5.73], [4.77, 9.74, 2.19], [10.32, 2.21, 3.65], [6.07, 5.98, 7.21], [9.01, 4.72, 1.54]], "O": [[7.96, 2.48, 8.42], [5.04, 2.97, 10.56], [8.41, 3.3, 3.18], [3.45, 1.49, 4.59], [10.33, 9.38, 2.09], [2.53, 9.79, 3.13], [5.19, 4.69, 8.48], [4.64, 4.18, 5.02], [7.38, 8.31, 2.47], [1.33, 1.69, 2.23], [4.1, 6.91, 6.95], [4.06, 7.06, 2.87], [10.59, 3.92, 8.11], [2.05, 5.8, 4.65], [0.35, 0.62, 4.85], [7.15, 4.48, 6.14], [6.67, 0.02, 2.02], [10.5, 3.42, 5.41], [3.73, 0.44, 1.2], [0.8, 10.24, 10.56], [0.82, 9.32, 8.1], [5.71, 2.5, 2.76], [6.35, 0.22, 9.61], [5.01, 5.83, 0.42], [7.41, 3.69, 0.61], [5.9, 9.79, 7.14], [0.35, 8.18, 4.82], [2.6, 3.78, 7.26], [2.85, 8.89, 5.8], [9.02, 1.09, 0.44], [6.55, 7.49, 8.75], [6.6, 7.32, 5.7], [9.54, 6.33, 2.83], [2.21, 4.85, 10.48], [4.97, 1.89, 7.98], [10.33, 3.91, 10.81], [7.9, 6.4, 0.44], [3.29, 3.97, 2.13], [6.55, 1.58, 5.59], [5.21, 9.86, 4.18], [8.59, 9.13, 10.16], [10.69, 1.21, 8.54], [3.62, 10.01, 9.01], [2.29, 1.09, 6.97], [9.2, 8.08, 7.79], [1.47, 7.12, 1.9], [8.27, 9.15, 4.87], [8.13, 5.38, 8.59], [6.58, 5.52, 2.89], [5.19, 8.53, 0.56], [8.89, 0.63, 3.35], [10.38, 6.96, 10.33], [1.19, 6.5, 7.57], [0.13, 4.02, 2.64], [2.5, 2.03, 9.98], [2.51, 7.55, 9.88], [9.46, 6.1, 5.59], [8.39, 10.75, 7.2]], "Sn": [[6.27, 7.01, 1.48], [8.42, 7.19, 9.49], [6.75, 0.96, 7.62]], "Zn": [[10.46, 7.47, 1.56], [10.62, 7.49, 6.58], [3.73, 5.23, 3.7], [7.69, 8.87, 6.77], [0.81, 8.42, 10.03], [2.65, 5.57, 6.52], [9.57, 2.31, 9.76]]}}, "density": {"method": "The volume that VASP's r²SCAN+rVV10 gave after the learned potential's quench.", "known_error": "It was 4% from the measured density (root mean square) in 45 oxide glasses and dense films.", "g_per_cm3": 6.77}, "thermal_conductivity": {"method": "Calculated by the harmonic theory of Allen and Feldman, in r²SCAN+rVV10 without spin, by our plane-wave PAW DFT code. That relaxed the cell's atoms again at its volume, to 0.003 eV/Å, and found its force constants by perturbation theory, at 500 eV and Γ. They were interpolated to 4×4×4 wavevectors, with the long-ranged forces of the Born charges. A mode's diffusivity sums its couplings to the others by the heat flux, and we gave that sum's delta function a Gaussian's standard deviation of 0.98 meV, which is four spacings of the lower half of the modes. The modes have Bose–Einstein statistics, and the structure is frozen at every temperature. Anharmonicity, the long free paths of sound waves, any electrons' heat and a film's interfaces are left out.", "known_error": "It usually reads low, and it failed its check on films. For about 55 bulk oxide glasses at room temperature, it gave a median 0.8 of the measured value, and 0.65 to 1.1 for eight in ten. About a quarter of those were measured as diffusivities, which we multiplied by our own heat capacities. For 19 oxide and nitride films the median was 0.8 too, but that range was 0.5 to 1.6, and it predicted the changes between one laboratory's films no better than assuming none. In–Zn and In–Ga–Zn oxides read 0.45 to 0.75, and no oxide of Hf or Zr could be checked. Other temperatures are nearly unchecked, and the cold values can be much lower still, as Si₃N₄'s was at 100 K.", "at_300_k_w_per_m_k": 0.817, "along_x_y_and_z_at_300_k_w_per_m_k": [0.786, 0.888, 0.779], "by_temperature_w_per_m_k": {"100 K": 0.484, "150 K": 0.621, "200 K": 0.714, "250 K": 0.775, "300 K": 0.817, "400 K": 0.867, "500 K": 0.893, "600 K": 0.909}}, "dielectric_response": {"method": "Perturbation theory in r²SCAN+rVV10 by our DFT code, on a shifted 2×2×2 mesh, with the ions' part from the harmonic modes at Γ. One soft mode can dominate that part in a cell.", "known_error": "These weren't themselves checked against measurements. In 356 oxide cells both constants were a median 2% above those of a method in VASP, whose static constant erred by about 25% against measured oxides. That one was 1.6 to 1.8 times too high for five of nine films with much La or Zr, and only 0.4 to 0.6 of the four highest measured constants, those of Nb₂O₅, SrTa₂O₆, LaLuO₃ and a bismuth borate.", "electronic_dielectric_constant": 4.56, "static_dielectric_constant": 23.0, "mean_born_charges_e": {"In": 3.27, "O": -2.16, "Sn": 3.98, "Zn": 2.18}}, "notes_on_the_results": {"remarks": ["3 of the 6 melts showed Bragg peaks at first, and ended amorphous only when cooled again, faster."]}, "run_times": ["r²SCAN+rVV10 relaxation, perturbation theory with a field and Allen–Feldman sums in our DFT code (98 atoms): 626 s on 16 vCPUs (AMD EPYC)."]}